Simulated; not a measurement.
{"formula": "Ca2EuV2O8", "space_group": "R-3m", "property": "band gap", "method": {"name": "HSE06, without phonons or spin–orbit coupling", "program": "our DFT code", "known_error": "In our tests on three rock-salt chalcogenides of divalent europium, HSE06's gap was 1 to 1.5 eV narrower than the measured one, and we have no test on its other compounds."}, "notes": ["With divalent europium this gap depends on the code: VASP's is usually about 0.3 eV narrower than our DFT code's.", "HSE06 with spin–orbit coupling isn't set up here for magnets.", "Coordinates of k are in the reciprocal axes of the conventional cell.", "The remaining notes are on the crystal's structure and ground state.", "r²SCAN can make the volume of a compound of divalent Eu 5% too small.", "r²SCAN puts europium's filled 4f states too high, so the real gap may be much wider than r²SCAN's.", "r²SCAN can choose the wrong magnetic order, or give one to a crystal that really has none."], "caution": "The crystal's structure or ground state is in some doubt; see the notes after the results.", "values": {"band_gap_eV": 1.36, "gap_type": "direct", "valence_top_at": "zone-boundary point k = (0.5, 0, 0.5)", "conduction_bottom_at": "zone-boundary point k = (0.5, 0, 0.5)", "least_direct_gap_eV": 1.36, "band_gap_with_spin_orbit_eV": null}, "structure": {"cell": {"a": 5.523, "c": 19.133}, "sites": [["Ca", "6c", 0, 0, 0.1981], ["Eu", "3a", 0, 0, 0], ["V", "6c", 0, 0, 0.4057], ["O", "6c", 0, 0, 0.3165], ["O", "18h", 0.1647, 0.8353, 0.1028]], "relaxed_in": "r²SCAN", "starting_structure": "a calculated one from the Open Quantum Materials Database"}, "ground_state": {"method": "r²SCAN", "program": "our DFT code", "energy_above_hull_meV_per_atom": 9, "band_gap_eV": 0.16, "magnetic_order": "ferromagnetic", "kind_of_order_is_decided_in_this_method": false}, "notes_on_the_results": {"notes": ["Both edges belong to the majority spin.", "The remaining notes are on the crystal's structure and ground state.", "The magnetic order is undecided, since the lowest states are too close to rank with confidence.", "The gap depends on the order: in r²SCAN and on the same k-points, another state, with opposed spins and no net moment, has a gap that is 0.07 eV wider."]}, "run_times": {"this_property": ["Our DFT code, HSE06 single point with band energies (13 atoms, 50 k-points, bands at 3 k-points, spin-polarised): 40 s on 16 vCPUs (Intel Xeon)."]}}